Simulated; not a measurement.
{"formula": "Ca2ZnGa", "space_group": "P4/mmm", "property": "optical response and colour of a metal", "method": {"name": "r²SCAN", "program": "dft", "known_error": "In our tests on 21 metals, its reflectance near 633 nm missed the measured one by 4 percentage points in the median, but by 19 to 28 in copper, TiN and AuAl₂, and in an earlier test by 38 in VN."}, "notes": ["The spectrum is that of independent particles, without local fields or spin–orbit coupling. The free electrons' damping isn't calculated, but taken as 0.1 eV. The transitions between bands are smeared by 0.1 eV, and their lifetimes, which would smooth peaks and dips, are left out.", "A reflectance is a flat surface's at normal incidence, and the colour is that of its mirror reflection in daylight. They and ε are means over polarisations. The film is free-standing and has that mean ε, and the sunlight is AM1.5G. The sphere is far smaller than the wavelength, and a value for a range is a mean over photon energy. The dip is the lowest clear local minimum from 390 to 750 nm, and its place is only rough.", "The lowest plasmon is taken as the first energy at which ε₁ rises through zero with an ε₂ under 2, or under 5 if that zero is sharp. The strongest peak of energy loss can lie far higher. Over 8 eV ε₁ often grazes zero, so the plasmon can be many eV wide, and another zero could have counted. Its energy hasn't been tested against measurement."], "caution": "The crystal's structure or ground state is in some doubt; see the notes after the results.", "values": {"unscreened_plasma_energy_of_free_electrons_eV": 5.61, "least_unscreened_plasma_energy_over_polarisations_eV": 4.96, "polarisation_of_plasmon_and_onset": "across c", "lowest_plasmon_eV": 11.36, "interband_onset_eV": null, "reflectance_percent": {"450 nm": 62, "550 nm": 51, "633 nm": 58, "650 nm": 60}, "permittivity_at_633_nm": {"ε1": -6.0, "ε2": 9.3}, "dip_in_reflectance": {"wavelength_nm": 540, "reflectance_percent": 50}, "interband_ε2": {"0.5 eV": 86, "0.75 eV": 36, "1 eV": 17, "1.25 eV": 12, "1.5 eV": 9.5, "2 eV": 9.0, "3 eV": 6.0, "5 eV": 4.7}, "plasmonic_quality_−ε1/ε2_at_633_nm": 0.64, "colour_CIELAB": {"L*": 78, "a*": 6, "b*": -7, "C*": 9}, "sunlight_absorbed_by_an_opaque_piece_percent": 30, "daylight_through_a_10_nm_film_percent": 38, "width_of_hyperbolic_range_eV": 0.0, "absorption_of_a_small_sphere_in_water_um2_per_um3": {"400 to 700 nm": 28, "700 to 1350 nm": 5.6}, "mean_interband_ε2_from_800_to_2500_nm": 27}, "structure": {"cell": {"a": 3.635, "c": 7.37}, "sites": [["Ca", "2g", 0, 0, 0.2503], ["Zn", "1c", 0.5, 0.5, 0], ["Ga", "1d", 0.5, 0.5, 0.5]], "relaxed_in": "r²SCAN", "starting_structure": "a calculated one from the Alexandria database"}, "ground_state": {"method": "r²SCAN", "program": "dft", "energy_above_hull_meV_per_atom": 47, "magnetic_order": "none"}, "notes_on_the_results": {"notes": ["The free electrons' plasma energy is 5.61 eV (5.9 across c and 5.0 along c). The plasmon is given for light polarised across c, where the crystal conducts best. With the transitions between bands, the lowest plasmon lies at 11.36 eV, where that polarisation's ε₁ rises through zero and ε₂, with the free electrons' part, is 0.34.", "Up to 8 eV, the mean ε₂ of the transitions between bands has a local peak of 12 at 2.5 eV. For light polarised across c, the ε₂ of the transitions between bands is already over 1 at 0.3 eV, the lowest energy that is looked at, so no onset is given. A clear window, in which it stays under 1 just above the plasmon, is looked for only where the plasmon lies under 5 eV.", "The absorption of a small sphere of it in water has no strong, clear peak between 0.5 and 5 eV, but rises to 96 μm² per μm³ by 5 eV. The sphere's plasmon needs ε₁ near −3.5 and a small ε₂.", "The remaining notes are on the crystal's structure and ground state.", "Another structure of this formula, one from the Materials Project in space group Fm-3m, lies 15 meV per atom below the crystal."]}, "run_times": {"this_property": ["r²SCAN single point with independent-particle optics (4 atoms, 576 k-points, 63 bands, k·p interpolation between the k-points): 67 s on 4 vCPUs (Intel Xeon)."]}}